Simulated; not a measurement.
{"material": "amorphous SiO₂/largely crystalline HfO₂ with an oxide layer of 75% Ge and 25% Th", "family": "dipole layers between amorphous silica and largely crystalline hafnia", "design": {"dopant": "Ge", "codopant": "Th", "share": 25}, "added_cations_1e14_per_cm2": {"Ge": 5.44, "Th": 1.81}, "method": "Learned potentials made this structure. NEP89 quenched the two films, and PET-MAD relaxed them, and then, with every mass set to 25 u, melted the middle of the stack at 5000 K, held it at 3200 K for 4.5 ps, cooled it to 1400 K in 9 ps and then to 100 K, and relaxed it. r²SCAN at 500 eV (PAW, Γ point, dipole correction) then relaxed it for up to 12 steps, towards 0.12 eV/Å. Atoms tagged 0 stayed where the potentials put them, and those tagged 2 moved as one body. The undoped stacks' and crystalline oxides' values were calculated beforehand in the DFT code, with the same PAW files. A threshold shift is the vacuum step of a blank, which is the same stack with a layer of HfO₂, less this stack's.", "check_against_measurements": "This method missed its check: for six elements, differences between mean shifts were 0.32 V off, where 0.25 was allowed and predicting no change gives 0.44. That supports a large change's direction, and not its size. The other quantities are unchecked. No measured shift was compared for Ge. No measured shift was compared for Th.", "limits": "There is no silicon channel, gate metal or fixed charge, and the layer was put at the interface by hand. The potentials have no explicit long-range electrostatics. PET-MAD's energies favour large dipoles more than r²SCAN's do, so it probably exaggerates differences between layers. The slab's free faces can set its gap. The melt's height is fixed by an assumed volume for each oxide, which the added thickness mostly repeats.", "note": "This is one small glass. Its step scatters from glass to glass by 0.6 to 1.2 V, depending on the layer, so only the mean of many is a prediction. A state's shares are as the DFT code divides it among the atoms, and another division would give other shares.", "zero_of_the_shifts": "The blank only adds HfO₂ to HfO₂, which should shift nothing, yet its vacuum step lies 0.26 ± 0.05 V from that of the stack with no layer, for an unknown cause. So the zero of these shifts is unsure by about that much, and those from the blank were mostly more negative than the measured ones. This layer's mean shift is negative from the blank and positive from the stack with no layer, so the calculation doesn't show which way it moves a threshold.", "threshold_shift_of_all_cells_V": {"mean": -0.106, "standard_error": 0.07, "cells": 124, "mean_from_the_stack_with_no_layer": 0.166}, "r2SCAN": {"vacuum_step_hafnia_less_silica_eV": -1.272, "slab_gap_eV": 4.007, "highest_filled_state_shares": {"Si": 0.0, "O": 0.95, "Hf": 0.03, "Ge": 0.01, "Th": 0.01}, "lowest_empty_state_shares": {"Si": 0.0, "O": 0.46, "Hf": 0.54, "Ge": 0.0, "Th": 0.0}, "threshold_shift_V": -0.268, "largest_force_left_eV_per_angstrom": 0.582, "dopants": {"Ge": {"effective_coordination_number": 4.09, "oxygen_bond_angstrom": 1.766, "share_of_its_oxygens_on_Si": 0.32, "share_of_its_oxygens_on_Hf": 0.37}, "Th": {"effective_coordination_number": 5.79, "oxygen_bond_angstrom": 2.339, "share_of_its_oxygens_on_Si": 0.5, "share_of_its_oxygens_on_Hf": 0.67}}, "Si_O_Si_bridges": 42, "oxygens_on_one_Si": 12, "O_O_bonds": 0}, "structure_from_the_learned_potentials": {"cell_angstrom": [10.5, 10.5, 30.0], "elements": "Si O Si O O O O Si Si Si O Si Si O O O O O Si O O O Si Si O O Si O O Si Si O Si O O O O O Si O O Si O O O O O Si Si O O O O Si Si O O O O O O Si Si O O O O Si O Si O O O Hf Hf O Hf Hf O Hf Hf O O O O O O O O O Hf Hf Hf O O O O O O O Hf Hf Hf Hf O O O O Hf O O O Hf O O Hf O O O O O Hf O O O O O Hf O O O O Hf O Hf Hf Hf Hf O O O O O Hf O O Ge O O Ge Ge O O Th O O O Ge O Ge O O O O O Th Ge O", "tags": "111110010000110110011101010101100001001110000101001011000001110010111011222111211211211111222111121211121212111112122212112122121112111112111221111111111111111111111111", "positions_angstrom": [[6.641, 6.882, 9.989], [1.649, 1.874, 14.862], [3.051, 4.14, 12.236], [4.498, 0.291, 11.095], [6.973, 0.436, 9.675], [4.228, 0.771, 6.24], [3.615, 0.023, 8.595], [0.463, 5.406, 9.957], [8.544, 1.323, 6.356], [1.654, 8.799, 6.86], [7.317, 7.693, 6.337], [6.32, 3.353, 6.392], [8.122, 4.529, 11.08], [7.742, 3.653, 9.769], [10.498, 6.438, 8.781], [7.11, 5.801, 11.109], [1.311, 6.297, 11.021], [3.289, 8.769, 6.691], [4.272, 9.977, 7.21], [7.401, 8.252, 10.519], [2.698, 0.451, 12.945], [10.053, 6.822, 13.143], [1.027, 1.058, 6.071], [6.213, 3.306, 9.337], [3.034, 5.487, 8.257], [5.66, 2.442, 10.559], [7.544, 6.204, 6.98], [1.623, 8.304, 12.785], [8.376, 9.32, 8.22], [5.988, 0.893, 10.876], [0.646, 2.765, 15.733], [3.107, 3.1, 7.366], [0.102, 6.146, 7.201], [7.594, 2.522, 5.807], [7.888, 10.376, 5.94], [1.519, 4.29, 12.751], [9.104, 5.886, 6.673], [1.35, 9.315, 8.402], [3.098, 1.036, 11.499], [9.277, 10.327, 10.495], [9.697, 4.938, 10.857], [2.081, 4.222, 7.901], [1.308, 1.248, 7.677], [0.946, 4.78, 6.894], [2.177, 1.953, 5.293], [3.235, 2.622, 11.7], [8.712, 1.345, 8.0], [8.771, 8.887, 11.153], [7.343, 9.203, 6.94], [6.665, 4.953, 6.399], [6.809, 0.717, 12.267], [1.139, 9.95, 5.813], [8.583, 9.042, 12.783], [4.103, 5.578, 9.566], [8.544, 0.18, 9.124], [5.803, 9.532, 7.332], [6.145, 2.661, 7.87], [0.892, 7.412, 6.552], [7.179, 6.339, 8.559], [8.203, 3.907, 12.547], [1.226, 4.09, 9.329], [2.702, 0.689, 14.549], [2.012, 0.276, 8.788], [4.918, 3.121, 5.555], [3.498, 5.079, 10.972], [10.025, 1.533, 5.711], [1.949, 0.741, 10.341], [0.591, 7.375, 11.984], [5.273, 4.57, 9.158], [3.613, 2.255, 6.066], [4.995, 6.964, 9.834], [10.104, 8.062, 10.921], [1.996, 9.617, 22.858], [9.002, 7.945, 23.988], [0.263, 5.509, 22.38], [0.244, 6.214, 20.476], [8.998, 2.627, 21.871], [0.466, 5.816, 17.178], [9.012, 4.519, 22.885], [5.826, 9.694, 17.736], [8.963, 7.206, 20.027], [7.253, 6.7, 24.116], [3.642, 3.019, 17.566], [7.426, 0.973, 21.521], [5.5, 1.553, 23.562], [6.456, 7.53, 18.067], [7.443, 8.54, 20.446], [1.963, 1.956, 19.885], [6.411, 1.2, 16.677], [4.813, 9.124, 19.441], [3.743, 0.218, 23.395], [7.244, 0.217, 23.407], [5.5, 7.954, 23.982], [7.62, 7.926, 15.473], [3.744, 3.668, 21.348], [1.161, 7.526, 18.084], [9.128, 6.728, 18.063], [3.755, 9.14, 24.698], [7.546, 4.391, 17.449], [9.003, 1.549, 23.578], [9.472, 8.055, 14.894], [0.173, 2.587, 19.112], [0.571, 9.471, 18.107], [3.763, 5.512, 22.378], [3.833, 6.5, 20.502], [2.002, 1.553, 23.56], [7.303, 5.851, 20.31], [1.991, 7.046, 22.181], [6.98, 3.919, 19.289], [3.775, 1.059, 21.506], [3.767, 7.345, 14.263], [5.062, 8.888, 16.129], [2.089, 2.646, 21.808], [5.513, 4.526, 22.875], [7.635, 10.263, 18.399], [0.242, 0.215, 23.405], [5.493, 7.046, 22.176], [3.752, 6.698, 24.119], [0.314, 2.095, 17.133], [0.248, 9.135, 24.707], [2.146, 9.112, 19.917], [5.665, 7.36, 19.964], [7.242, 9.138, 24.707], [8.706, 2.648, 19.706], [2.012, 4.523, 22.877], [0.253, 6.694, 24.125], [7.223, 3.604, 21.476], [7.268, 5.51, 22.378], [0.29, 3.544, 21.248], [9.932, 9.451, 16.37], [5.969, 6.114, 15.105], [5.501, 9.618, 22.846], [3.192, 0.27, 19.449], [9.976, 8.89, 19.872], [7.543, 6.29, 16.83], [8.581, 10.35, 20.175], [5.425, 2.607, 21.731], [1.999, 7.949, 23.987], [2.334, 5.427, 18.582], [5.269, 5.177, 18.798], [10.321, 0.971, 21.483], [9.005, 7.042, 22.18], [8.996, 9.613, 22.861], [2.014, 7.13, 19.951], [2.037, 0.134, 17.851], [9.673, 2.687, 14.983], [5.4, 7.835, 14.82], [3.657, 5.479, 16.301], [4.497, 0.682, 17.972], [2.246, 8.146, 14.453], [7.154, 9.98, 13.414], [4.07, 4.498, 13.459], [5.718, 2.518, 19.742], [8.606, 1.052, 16.594], [0.981, 7.337, 15.359], [9.335, 6.052, 15.628], [2.222, 9.75, 15.134], [4.687, 4.807, 15.045], [4.1, 1.147, 15.184], [4.788, 1.998, 16.587], [10.442, 4.369, 18.342], [9.915, 0.61, 18.753], [5.874, 8.808, 13.429], [8.018, 0.046, 14.767], [5.504, 3.419, 15.672], [10.027, 4.568, 13.653], [3.796, 4.736, 17.92], [0.994, 4.348, 15.723]]}, "structure_after_r2SCAN": {"cell_angstrom": [10.5, 10.5, 30.0], "elements": "Si O Si O O O O Si Si Si O Si Si O O O O O Si O O O Si Si O O Si O O Si Si O Si O O O O O Si O O Si O O O O O Si Si O O O O Si Si O O O O O O Si Si O O O O Si O Si O O O Hf Hf O Hf Hf O Hf Hf O O O O O O O O O Hf Hf Hf O O O O O O O Hf Hf Hf Hf O O O O Hf O O O Hf O O Hf O O O O O Hf O O O O O Hf O O O O Hf O Hf Hf Hf Hf O O O O O Hf O O Ge O O Ge Ge O O Th O O O Ge O Ge O O O O O Th Ge O", "tags": "111110010000110110011101010101100001001110000101001011000001110010111011222111211211211111222111121211121212111112122212112122121112111112111221111111111111111111111111", "positions_angstrom": [[6.64, 6.878, 9.996], [1.946, 1.549, 15.01], [3.034, 3.994, 12.142], [4.511, 0.214, 11.007], [6.974, 0.432, 9.634], [4.228, 0.771, 6.24], [3.615, 0.023, 8.595], [0.449, 5.355, 9.924], [8.544, 1.323, 6.356], [1.654, 8.799, 6.86], [7.317, 7.693, 6.337], [6.32, 3.353, 6.392], [8.11, 4.496, 11.037], [7.737, 3.652, 9.709], [10.498, 6.438, 8.781], [7.125, 5.786, 11.099], [1.305, 6.24, 10.973], [3.289, 8.769, 6.691], [4.272, 9.977, 7.21], [7.375, 8.255, 10.552], [2.818, 0.278, 12.932], [9.993, 6.541, 13.032], [1.027, 1.058, 6.071], [6.204, 3.272, 9.348], [3.034, 5.487, 8.257], [5.713, 2.403, 10.602], [7.544, 6.204, 6.98], [1.486, 8.172, 12.819], [8.376, 9.32, 8.22], [5.998, 0.829, 10.854], [0.68, 2.296, 15.626], [3.107, 3.1, 7.366], [0.102, 6.146, 7.201], [7.594, 2.522, 5.807], [7.888, 10.376, 5.94], [1.509, 4.149, 12.66], [9.104, 5.886, 6.673], [1.35, 9.315, 8.402], [3.109, 0.9, 11.475], [9.26, 10.309, 10.509], [9.689, 4.857, 10.8], [2.081, 4.222, 7.901], [1.308, 1.248, 7.677], [0.946, 4.78, 6.894], [2.177, 1.953, 5.293], [3.205, 2.49, 11.586], [8.712, 1.345, 8.0], [8.747, 8.889, 11.201], [7.343, 9.203, 6.94], [6.665, 4.953, 6.399], [6.782, 0.498, 12.236], [1.139, 9.95, 5.813], [8.574, 9.005, 12.86], [4.102, 5.552, 9.564], [8.544, 0.18, 9.124], [5.803, 9.532, 7.332], [6.145, 2.661, 7.87], [0.892, 7.412, 6.552], [7.179, 6.339, 8.559], [8.154, 3.795, 12.47], [1.22, 4.046, 9.304], [2.921, 0.345, 14.554], [2.012, 0.276, 8.788], [4.918, 3.121, 5.555], [3.47, 4.996, 10.933], [10.025, 1.533, 5.711], [1.921, 0.63, 10.36], [0.519, 7.238, 11.953], [5.26, 4.532, 9.169], [3.613, 2.255, 6.066], [4.992, 6.93, 9.847], [10.04, 8.009, 10.95], [1.755, 9.034, 22.694], [8.761, 7.362, 23.824], [0.022, 4.926, 22.215], [0.04, 5.687, 20.318], [8.737, 2.046, 21.708], [0.345, 5.332, 17.124], [8.77, 3.936, 22.721], [5.686, 8.999, 17.67], [8.75, 6.653, 19.856], [7.011, 6.117, 23.952], [3.576, 2.557, 17.464], [7.213, 0.382, 21.352], [5.259, 0.97, 23.398], [6.299, 6.934, 17.919], [7.238, 7.998, 20.24], [1.784, 1.431, 19.716], [6.556, 1.602, 17.238], [4.573, 8.445, 19.259], [3.502, -0.365, 23.231], [7.003, -0.366, 23.242], [5.258, 7.371, 23.817], [7.604, 7.573, 15.28], [3.495, 3.101, 21.207], [1.03, 7.069, 17.97], [9.033, 6.331, 17.878], [3.513, 8.557, 24.534], [7.407, 4.11, 17.336], [8.761, 0.966, 23.414], [9.485, 7.626, 14.779], [-0.008, 2.09, 19.003], [0.443, 9.008, 17.97], [3.521, 4.929, 22.214], [3.572, 5.952, 20.365], [1.76, 0.97, 23.396], [7.134, 5.263, 20.147], [1.75, 6.463, 22.017], [6.75, 3.201, 19.012], [3.534, 0.49, 21.358], [3.717, 6.964, 14.053], [5.018, 8.41, 15.955], [1.862, 2.064, 21.657], [5.272, 3.943, 22.711], [7.484, 9.724, 18.157], [0.0, -0.368, 23.241], [5.252, 6.462, 22.011], [3.511, 6.115, 23.954], [0.191, 1.652, 17.006], [0.007, 8.552, 24.542], [1.964, 8.692, 19.793], [5.44, 6.654, 19.797], [7.0, 8.555, 24.542], [8.488, 2.074, 19.519], [1.77, 3.94, 22.712], [0.012, 6.111, 23.961], [6.982, 3.028, 21.277], [7.026, 4.927, 22.214], [0.05, 2.96, 21.095], [9.855, 9.126, 16.172], [5.927, 5.743, 14.937], [5.26, 9.035, 22.682], [3.096, -0.208, 19.24], [9.794, 8.347, 19.725], [7.458, 5.891, 16.623], [8.391, 9.783, 19.999], [5.178, 2.052, 21.586], [1.757, 7.366, 23.822], [2.134, 4.925, 18.428], [5.064, 4.653, 18.771], [10.071, 0.387, 21.317], [8.764, 6.459, 22.016], [8.755, 9.03, 22.696], [1.799, 6.702, 19.853], [1.926, -0.346, 17.684], [9.835, 2.13, 14.695], [5.36, 7.435, 14.594], [3.622, 5.112, 16.229], [4.502, 0.112, 17.786], [2.245, 7.819, 14.398], [6.985, 9.725, 13.388], [4.083, 4.259, 13.34], [5.386, 1.928, 19.644], [8.487, 0.66, 16.526], [0.985, 6.979, 15.277], [9.319, 5.628, 15.466], [2.391, 9.408, 15.076], [4.632, 4.457, 14.952], [4.374, 0.683, 15.162], [4.869, 1.664, 16.582], [10.249, 3.871, 18.23], [9.765, 0.104, 18.606], [5.837, 8.434, 13.227], [7.262, -0.068, 14.918], [5.419, 3.045, 15.497], [10.02, 4.218, 13.599], [3.63, 4.28, 17.805], [0.926, 3.905, 15.68]]}, "run_times": ["melt and quench of 2 cells with the learned potential PET-MAD, 64 runs (168 atoms): 2,076 to 5,942 s each on 4 vCPUs (AMD EPYC, Intel Xeon).", "r²SCAN relaxation, 127 runs (168 atoms): 163 to 1,431 s each on 16 vCPUs (AMD EPYC, Intel Xeon).", "HSE06 single point, 4 runs (168 atoms): 518 to 877 s each on 16 vCPUs (AMD EPYC, Intel Xeon)."]}